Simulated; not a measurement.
{"formula": "Co5Ni5Pt2", "space_group": "C2/m", "property": "plasma frequency and Fermi velocity", "method": {"name": "r²SCAN", "program": "The DFT code and BoltzTraP2 26.3.1", "known_error": "In our tests on 28 metals, its plasma frequencies missed the measured ones by 13% in the median and were mostly too high, most of all in the magnets Fe and FeSn, at 1.7 and 2.6 times the measured."}, "notes": ["BoltzTraP2 interpolated the bands from 8572 irreducible k-points. The sums over the Fermi surface are at 300 K, without spin–orbit coupling. The plasma frequency is Drude's, unscreened. All electrons are taken to have one mean free path λ, which isn't calculated. Correlations that make electrons heavier are left out.", "These are the figures of the magnetic order that is given, and can change much with that order.", "The remaining notes are on the crystal's structure and ground state.", "r²SCAN puts the magnetic metals Cr, Fe and Co too low in energy beside many of their compounds, so one that has been made can seem unstable, most of all where that element is among its competing phases.", "r²SCAN can give a metal moments that are too large, or that the real one lacks, and can choose the wrong order."], "structure": {"cell": {"a": 10.664, "b": 3.651, "c": 7.974, "beta": 116.76}, "sites": [["Co", "2a", 0, 0, 0], ["Co", "4i", 0.0897, 0, 0.7642], ["Co", "4i", 0.2517, 0, 0.238], ["Ni", "2d", 0, 0.5, 0.5], ["Ni", "4i", 0.3329, 0, -0.0014], ["Ni", "4i", 0.4224, 0, 0.7633], ["Pt", "4i", 0.1601, 0, 0.5007]], "relaxed_in": "r²SCAN", "starting_structure": "a calculated one from the Alexandria database"}, "values": {"plasma_frequency_eV": 5.54, "rms_fermi_velocity_1e5_m_per_s": 4.68, "resistivity_times_mean_free_path_1e-16_ohm_m2": 9.77, "lowest_plasma_frequency_eV": 5.26, "highest_plasma_frequency_eV": 5.88, "resistivity_times_mean_free_path_along_best_axis_1e-16_ohm_m2": 8.76, "resistivity_times_mean_free_path_along_worst_axis_1e-16_ohm_m2": 11.0, "spin_polarisation_of_current_percent": 62}, "ground_state": {"method": "r²SCAN", "program": "dft", "energy_above_hull_meV_per_atom": 40, "magnetic_order": "ferromagnetic"}, "notes_on_the_results": {"notes": ["The plasma frequency is 5.88 eV at 7° from the normal to the bc plane, 5.45 at 7° from c and 5.26 along b, with a root mean square of 5.54.", "The resistivity times λ is 8.76 × 10⁻¹⁶ Ω m² at 2° from the normal to the bc plane, 9.80 at 2° from c and 11.0 along b, with a harmonic mean of 9.77.", "The mean plasma frequency is 4.98 eV for the majority spin and 2.42 eV for the minority spin, which add in squares. In these sums the two spins have 0.16 and 0.46 states per eV and atom, with root-mean-square velocities of 8.33 and 2.38 × 10⁵ m/s. With one relaxation time, the current's spin polarisation is 62%, in favour of the majority spin."]}, "run_times": {"this_property": ["r²SCAN single point with band energies, 47 runs (12 atoms, 735 k-points, spin-polarised): from 27 s (bands at 318 k-points) to 3.4 min (bands at 317 k-points) on 16 vCPUs, summing to 69 min.", "BoltzTraP2, band interpolation and Boltzmann transport, 4 runs (12 atoms, 23 bands): from 31 s (144 irreducible k-points) to 80 s (2,886 irreducible k-points) on 4 vCPUs (AMD EPYC), summing to 3.3 min.", "BoltzTraP2, band interpolation and Boltzmann transport (12 atoms, 23 bands, 8,572 irreducible k-points): 3.9 min on 32 vCPUs (Intel Xeon).", "Together these used 21 vCPU-hours."]}}